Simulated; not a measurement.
{"formula": "Co2RuGa3", "space_group": "P4/mmm", "property": "relaxed structure and formation energy", "method": {"name": "r²SCAN", "program": "dft", "known_error": "On magnetic metals in our tests, it missed measured formation enthalpies by 0.08 eV per atom and volumes by 2% on average. Its competing phases and elements may have used any of our builds. Put on one zero, their energies agreed within 0.13 meV per atom in nine of ten, but about one magnetic run in fifty ended in another state."}, "notes": ["A learned potential took the relaxation's first steps, and DFT finished it. No distortion of lower symmetry was looked for, except any that an order of spins or orbitals brings, so the crystal may be unstable against one.", "The hull is built from a list of measured and predicted phases of these elements, in the same method. Most of those were relaxed by a learned potential and then loosely by DFT, which in a few left the potential's cell as it was.", "In our tests the cohesive energies of 22 transition metals missed by 0.4 eV per atom on average, and a compound carries its elements' errors in proportion.", "The states at the Fermi level are averaged over about 0.1 eV.", "A label such as Ga1 counts that element's sites, in the structure's order.", "The formation energy is relative to ferromagnetic fcc Co (lower in r²SCAN than its usual form), hcp Ru and α-Ga.", "Our list of phases has no other structure of this formula, so none was compared.", "r²SCAN puts the magnetic metals Cr, Fe and Co too low in energy beside many of their compounds, so one that has been made can seem unstable, most of all where that element is among its competing phases. In our tests, the formation energies of CoSb, Co₂P, Zr₂Co, HfCo₂, FeGe, FeSi and Cr₃Si lay about 0.1 to 0.2 eV per atom above measured ones, but those of Pt's alloys with Cr or Fe (CrPt₃, FePt, FePt₃ and Fe₃Pt) lay about as far below.", "r²SCAN can give a metal moments that are too large, or that the real one lacks, and can choose the wrong order."], "caution": "Some of these results are doubtful; see the notes after them.", "structure": {"cell": {"a": 2.935, "c": 8.608}, "sites": [["Co", "2g", 0, 0, 0.3404], ["Ru", "1a", 0, 0, 0], ["Ga", "1d", 0.5, 0.5, 0.5], ["Ga", "2h", 0.5, 0.5, 0.1749]], "relaxed_in": "r²SCAN", "before_relaxation": {"source": "a calculated one from the Alexandria database", "space_group": "P4/mmm", "cell": {"a": 2.952, "c": 8.715}, "sites": [["Co", "2g", 0, 0, 0.3407], ["Ru", "1a", 0, 0, 0], ["Ga", "1d", 0.5, 0.5, 0.5], ["Ga", "2h", 0.5, 0.5, 0.1749]]}}, "values": {"formation_energy_eV_per_atom": -0.231, "energy_above_hull_meV_per_atom": 51, "cohesive_energy_eV_per_atom": 4.28, "band_gap_eV": 0.0, "states_at_fermi_level_per_eV_per_atom": 0.3, "unenhanced_sommerfeld_coefficient_mJ_per_K2_per_mol_of_atoms": 0.7, "density_g_per_cm3": 9.59, "volume_Å3_per_atom": 12.36, "magnetic_order": "antiferromagnetic", "kind_of_order_is_decided_in_this_method": true, "net_moment_μB_per_formula_unit": 0.0, "dimensions_of_bonding": 3, "is_polar": false, "nearest_neighbours_Å": {"Co–Ga": 2.49, "Ru–Ga": 2.56}, "neighbours": {"Co": "8 Ga (4 at 2.49 and 4 at 2.52 Å), 5 Co (1 at 2.75 and 4 at 2.94 Å) and 1 Ru at 2.93 Å", "Ru": "8 Ga at 2.56 Å, 2 Co at 2.93 Å and 4 Ru at 2.94 Å", "Ga1": "8 Co at 2.49 Å and 6 Ga (2 at 2.80 and 4 at 2.94 Å)", "Ga2": "4 Co at 2.52 Å, 4 Ru at 2.56 Å and 6 Ga (1 at 2.80, 4 at 2.94 and 1 at 3.01 Å)"}, "lowest_mixture_of_other_formulas": [{"formula": "RuGa2", "space_group": "Fddd", "share_of_atoms": 0.5, "formation_energy_eV_per_atom": -0.439, "structure_is_from": "the Materials Project"}, {"formula": "CoGa", "space_group": "Pm-3m", "share_of_atoms": 0.333, "formation_energy_eV_per_atom": -0.189, "structure_is_from": "the Materials Project"}, {"formula": "Co", "share_of_atoms": 0.167}], "energy_above_that_mixture_meV_per_atom": 51}, "notes_on_the_results": {"notes": ["The relaxed crystal is itself among the listed phases, one from Alexandria.", "In its magnetic order, a distortion strains the crystal by up to 1.2%, which is averaged out in the structure that is given.", "Its electrons could fill whole bands, but these overlap the next by at least 1.75 eV."]}, "run_times": {"relaxation_and_ground_state": ["The learned potential PET-OMat, first guess at the structure, which DFT may not use (6 atoms): 8 s on 4 vCPUs (AMD EPYC).", "r²SCAN single point, 18 runs: from 6 s (6 atoms, 432 k-points, light settings) to 34 s (12 atoms, 243 k-points, spin-polarised, light settings) on 4 vCPUs (AMD EPYC), summing to 5.2 min.", "r²SCAN single point, 3 runs (spin-polarised): from 15 s (24 atoms, 108 k-points, light settings) to 27 s (24 atoms, 128 k-points, light settings) on 16 vCPUs (AMD EPYC), summing to 66 s.", "r²SCAN relaxation (6 atoms, 486 k-points, spin-polarised, 5 steps): 21 s on 4 vCPUs (AMD EPYC).", "r²SCAN relaxation (12 atoms, 270 k-points, spin-polarised, 5 steps): 21 s on 16 vCPUs (AMD EPYC).", "r²SCAN single point (12 atoms, 216 k-points, spin-polarised, light settings): 40 s on 4 vCPUs (AMD EPYC).", "r²SCAN single point with band energies (12 atoms, 576 k-points, bands at 275 k-points, spin-polarised): 40 s on 16 vCPUs (AMD EPYC).", "Together these used 59 vCPU-minutes."]}}